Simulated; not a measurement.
{"formula": "C8H8Ag2CoN6O11", "space_group": "P-1", "property": "effective masses", "method": {"name": "r²SCAN+rVV10 without spin–orbit coupling or phonons, as the bare bands' conductivity masses, averaged over each edge's carriers at 300 K", "program": "The DFT code and BoltzTraP2 26.3.1"}, "notes": ["A carrier's mass is the harmonic mean over directions.", "The distance to the next band is the least at one k-point, among the states within 0.1 eV of the edge.", "The moments are held in their order, which a real crystal may have lost at 300 K. Another order, even of nearly the same energy, can halve or double a heavy mass.", "Values are capped at 50 mₑ. A heavier mass is only rough, and the interpolation's noise can make it far too light.", "Coordinates of k are in the reciprocal axes of the conventional cell.", "The remaining notes are on the crystal's structure and ground state.", "Without a U, the gap in r²SCAN+rVV10 of a compound with moments on an open d shell can be several times too narrow.", "r²SCAN+rVV10 can choose the wrong magnetic order, or give one to a crystal that really has none."], "caution": "Some of these results are doubtful; see the notes after them.", "structure": {"cell": {"a": 6.119, "b": 8.637, "c": 14.129, "alpha": 75.15, "beta": 90.24, "gamma": 89.2}, "sites": [["Ag", "2i", 0.123, 0.0676, 0.3946], ["Ag", "2i", 0.2012, 0.4886, 0.7599], ["Co", "2i", 0.0353, 0.9447, 0.1439], ["C", "2i", 0.167, 0.2711, 0.0701], ["C", "2i", 0.1835, 0.2451, 0.1766], ["C", "2i", 0.2093, 0.3989, 0.9905], ["C", "2i", 0.2847, 0.5604, 0.9883], ["C", "2i", 0.3704, 0.4783, 0.3868], ["C", "2i", 0.3815, 0.1602, 0.5866], ["C", "2i", 0.4652, 0.7845, 0.4959], ["C", "2i", 0.4723, 0.6548, 0.5787], ["O", "2i", 0.0328, 0.755, 0.2655], ["O", "2i", 0.1359, 0.1057, 0.2257], ["O", "2i", 0.1883, 0.4755, 0.4352], ["O", "2i", 0.1997, 0.2367, 0.5802], ["O", "2i", 0.2389, 0.3583, 0.2123], ["O", "2i", 0.2889, 0.9852, 0.8297], ["O", "2i", 0.3124, 0.6615, 0.911], ["O", "2i", 0.3221, 0.5873, 0.0741], ["O", "2i", 0.3503, 0.8813, 0.1122], ["O", "2i", 0.4105, 0.5906, 0.3156], ["O", "2i", 0.4384, 0.0439, 0.6546], ["N", "2i", 0.0867, 0.2026, 0.9381], ["N", "2i", 0.0893, 0.153, 0.0348], ["N", "2i", 0.1596, 0.3511, 0.9095], ["N", "2i", 0.1696, 0.7866, 0.5795], ["N", "2i", 0.2749, 0.8617, 0.4991], ["N", "2i", 0.2856, 0.6614, 0.6282], ["H", "2i", 0.0446, 0.2355, 0.6745], ["H", "2i", 0.1767, 0.7028, 0.2856], ["H", "2i", 0.1826, 0.3763, 0.4949], ["H", "2i", 0.2878, 0.4869, 0.1369], ["H", "2i", 0.306, 0.8698, 0.859], ["H", "2i", 0.3318, 1.0053, 0.7585], ["H", "2i", 0.3761, 0.7748, 0.1032], ["H", "2i", 0.4868, 0.9242, 0.1313]], "relaxed_in": "r²SCAN+rVV10", "starting_structure": "a measured one from the Crystallography Open Database"}, "values": {"electron_mass_mₑ": "over 50", "electron_masses_by_direction_mₑ": {"along a": 36, "along b": "over 50", "normal to the ab plane": "over 50"}, "electron_mass_within_layers_mₑ": "over 50", "electron_density_of_states_mass_mₑ": 15, "effective_density_of_conduction_states_at_300_K_per_cm3": 1.5e+21, "conduction_bottom_at": "zone-boundary point k = (0, 0.5, 0)", "distance_to_the_next_conduction_band_of_its_spin_eV": 0.23, "hole_mass_mₑ": "over 50", "hole_masses_by_direction_mₑ": {"at 19° from a": "over 50", "at 20° from b": "over 50", "normal to the ab plane": "over 50"}, "hole_mass_within_layers_mₑ": "over 50", "hole_density_of_states_mass_mₑ": 25, "effective_density_of_valence_states_at_300_K_per_cm3": 3.1e+21, "valence_top_at": "zone-boundary point k = (0, 0.5, 0.5)", "distance_to_the_next_valence_band_of_its_spin_eV": 0.02}, "ground_state": {"method": "r²SCAN+rVV10", "program": "dft", "energy_above_hull_meV_per_atom": 182, "magnetic_order": "antiferromagnetic"}, "notes_on_the_results": {"notes": ["The conduction band comes within 0.02 eV of its bottom at the zone-boundary point k = (0, 0.5, 0.5) too.", "Electrons, whose edge lies at the zone-boundary point k = (0, 0.5, 0): 36.2 mₑ along a, 930 along b and over 100000 normal to the ab plane, with a harmonic mean of 100. Within the layers the mass runs from 920 mₑ along b to 93000 normal to the ab plane, with a harmonic mean of 1800. Their band comes within 0.02 eV of that edge at the zone-boundary point k = (0, 0.5, 0.5), where the gap counts as direct. Their density-of-states mass, with all bands and valleys, is 15.0 mₑ. At the edge's own wavevector, the next band of its spin lies 0.23 eV higher. Among the states within 0.1 eV of the edge, that vertical distance is no smaller.", "Holes, whose edge lies at the zone-boundary point k = (0, 0.5, 0.5): 480 mₑ at 19° from a, 590 at 20° from b and 11000 normal to the ab plane, with a harmonic mean of 780. Within the layers the mass runs from 580 mₑ along b to 11000 normal to the ab plane, with a harmonic mean of 1100. Their density-of-states mass, with all bands and valleys, is 24.7 mₑ. At the edge's own wavevector, the next band of its spin lies 0.05 eV lower. Among the states within 0.1 eV of the edge, that vertical distance falls to about 0.02 eV.", "HSE06 puts the valence top at zone-boundary point k = (0.5, 0.5, 0), so the holes' masses may differ from these.", "The gap of these bands, 1.79 eV, is well under HSE06's, 3.45, but HSE06 can overstate the gaps of such compounds, so either may be the nearer."], "on_the_method": {"known_error": "We have no test on magnets or on bands as narrow as its electrons' and holes', whose masses depend strongly on the functional, and whose real carriers often hop as small polarons."}}, "run_times": {"this_property": ["r²SCAN+rVV10 single point with band energies, 6 runs (72 atoms, 64 k-points, spin-polarised): from 2.8 min (bands at 50 k-points) to 6.7 min (bands at 160 k-points) on 16 vCPUs (AMD EPYC), summing to 31 min.", "BoltzTraP2, band interpolation and Boltzmann transport (72 atoms, 14 bands, 50 irreducible k-points): 4 s on 4 vCPUs (AMD EPYC).", "Together these used 8.2 vCPU-hours."]}}